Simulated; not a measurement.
{"material": "amorphous Si₆₈Ge₂₀B₁₂ oxide", "family": "silicate glasses and oxynitrides", "design": {"base": "Si", "second": "Ge", "second_percent": 20, "third": "B", "third_percent": 12, "fourth": null, "fourth_percent": 0, "nitrogen": 0}, "nominal_atomic_percent": {"B": 4.08, "Ge": 6.8, "O": 65.99, "Si": 23.13}, "method": "The learned potential PET-MAD-S 1.6 cooled 6 melts of about 100 atoms (starting temperature 4200 to 4500 K) at 120 K/ps, with its pressure corrected to DFT's, to 45% of their starting temperature, and then to 300 K in a few ps. r²SCAN+rVV10 then relaxed each glass's atoms and volume at 0 K. Springs kept the hot anions from pairing. So fast a quench leaves more disorder than a real glass has, and the composition may really crystallise or unmix. VASP then calculated the cells in r²SCAN+rVV10 at one k-point, without spin. A cell counts as relaxed if no force is over 0.15 eV/Å. A learned potential proposes how the ions follow a strain or a field, and directions in which it slides are pinned. That can leave one cell's modulus a fifth too high. The moduli are Voigt's averages, an upper bound. Neighbours are counted within 1.32 times the cation's usual distance to its three nearest anions, and their means are over the cations. The mean bond length averages each kind of bond's median. The formation energy is from the elements' crystals and molecules, whose runs had their own cutoff and k-meshes, with no correction. The electrons' responses are plain r²SCAN's. The spectrum is of independent electrons on a finer mesh, with the empty bands raised by HSE06's shift. Tauc's line is fitted where α is 30,000 to 100,000 per cm, and no gap is given where it ends well below the cells' lowest transitions. The index is at 633 nm, from ε∞ in a finite field, with that spectrum's dispersion.", "check_against_measurements": {"summary": "Against measurements on dense films and bulk glasses of oxides and oxynitrides, this method's mean error, and its root-mean-square error in a change, were: density 1% low and 5% (45 cases); Young's modulus 18% low and 21% (29 cases); index 1% high and 3% (34 cases); dielectric constant κ 3% low and 37% (76 cases); Tauc gap 13% low and 23% (31 cases, and 1 with no value). Over amorphous materials of all sorts, they were 1% high and 2% for 50 bond lengths, and 1% high and 13% for 53 coordination numbers. No formation energy or thermal conductivity was compared.", "properties": {"density": {"bar": "met", "least_change_taken_as_resolved": "12%"}, "Young's modulus": {"bar": "missed, with an error in a change of 21% (23% among films), against a bar of 11% and 64% for predicting no change", "least_change_taken_as_resolved": "26%"}, "refractive index": {"bar": "missed, with an error in a change of 4.1% among films, against a bar of 3.5% and 19% for predicting no change", "least_change_taken_as_resolved": "7%"}, "dielectric constant κ": {"bar": "missed, with an error in a change of 37% (45% among films), against a bar of 15% and 90% for predicting no change", "least_change_taken_as_resolved": "45%"}, "Tauc gap": {"bar": "missed, with an error in a change of 23%, against a bar of 9% and 39% for predicting no change", "least_change_taken_as_resolved": "26%"}, "mean bond length": {"bar": "missed, with an error in a change of 2.7% among films, against a bar of 2% and 22% for predicting no change", "least_change_taken_as_resolved": "4%"}, "mean coordination number": {"bar": "missed, with an error in a change of 13% (15% among films), against a bar of 10% and 69% for predicting no change", "least_change_taken_as_resolved": "17%"}}}, "density_g_per_cm3": {"mean": 2.454, "standard_error": 0.03, "cells": 6}, "youngs_modulus_gpa": {"mean": 56.783, "standard_error": 3.128, "cells": 6}, "refractive_index": {"mean": 1.485, "standard_error": 0.007, "cells": 4}, "static_dielectric_constant": {"mean": 4.0, "standard_error": 0.111, "cells": 4}, "tauc_gap_ev": {"mean": 6.632, "standard_error": 0.402, "cells": 4}, "mean_coordination": {"mean": 3.872, "standard_error": 0.006, "cells": 6}, "mean_bond_length_angstrom": {"mean": 1.623, "standard_error": 0.002, "cells": 6}, "formation_energy_ev_per_atom": {"mean": -2.663, "standard_error": 0.008, "cells": 6}, "reuss_lower_bound_on_youngs_modulus_gpa": 50.163, "neighbours": {"B": {"O": {"number": 2.958, "median_distance_angstrom": 1.37}}, "Ge": {"O": {"number": 3.976, "median_distance_angstrom": 1.745}}, "O": {"B": {"number": 0.18, "median_distance_angstrom": 1.37}, "Ge": {"number": 0.414, "median_distance_angstrom": 1.745}, "Si": {"number": 1.401, "median_distance_angstrom": 1.62}}, "Si": {"O": {"number": 4.0, "median_distance_angstrom": 1.62}}}, "spectrum": {"note": "Near and below the gap it includes the defect states that so fast a quench leaves.", "photon_energy_ev": [5.6, 6.1, 6.6, 7.1, 7.6, 8.1, 8.6, 9.1, 9.6], "epsilon_2": [0.0, 0.0, 0.02, 0.108, 0.196, 0.42, 0.63, 0.621, 0.579]}, "notes_on_the_results": {"remarks": ["HSE06's highest filled and lowest empty levels at Γ, which may be a defect's, lie 6.60, 6.26, 6.27, 6.45 eV apart in the cells. It puts the six levels on each side of the gap 1.36 eV further apart, on average, than r²SCAN does.", "Tauc's line is fitted to the cells' mean r²SCAN spectrum of independent electrons, raised by that much, where α is 30,000 to 100,000 cm⁻¹. α first reaches 10,000 cm⁻¹ at 6.90 eV and 100,000 cm⁻¹ at 8.10 eV.", "The cells' own indices are 1.487, 1.471, 1.503, 1.477, and those cells' mean density is 2.458 g/cm³."]}, "run_times": ["melt and quench on the learned potential PET-MAD-S 1.6 (with VASP's single points, to correct its pressure), 6 runs (97 to 100 atoms): 5,039 to 9,096 s each on 4 vCPUs (AMD EPYC).", "r²SCAN+rVV10 relaxation in VASP, 6 runs (97 to 100 atoms): 554 to 1,550 s each on 16 vCPUs (AMD EPYC, Intel Xeon).", "r²SCAN response to a field in VASP, 4 runs (97 to 100 atoms): 1,695 to 2,457 s each on 16 vCPUs (AMD EPYC).", "r²SCAN response to a field in VASP (again, by damped steps, as the Born charges had missed their sum rule) (100 atoms): 3,336 s on 16 vCPUs (AMD EPYC).", "r²SCAN+rVV10 force constants in VASP, 4 runs (97 to 100 atoms): 1,231 to 1,546 s each on 16 vCPUs (AMD EPYC).", "r²SCAN+rVV10 elastic constants in VASP, 6 runs (97 to 100 atoms): 1,417 to 2,894 s each on 16 vCPUs (AMD EPYC, Intel Xeon).", "HSE06 levels in VASP, 4 runs (97 to 100 atoms): 197 to 243 s each on 16 vCPUs (AMD EPYC).", "r²SCAN optical spectrum in VASP, 4 runs (97 to 100 atoms): 839 to 1,154 s each on 16 vCPUs (AMD EPYC)."]}